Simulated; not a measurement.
{"fragment": "TiHCl3", "formula": "TiHCl3", "face": "Al₃Ti(110)", "about": "Part of a network of reactions for the thermal atomic layer deposition of Al3Ti on itself. The slab was cut from the crystal at rev-vdW-DF2's lattice (a = 3.833, c = 8.610 Å), and is 8.1 Å thick, with its lowest 57% of atoms held and Al outermost. In rev-vdW-DF2 it had the lowest surface energy of 23 endings of 9 low-index faces that aren't polar, each in its smallest cell, at chemical potentials midway between those of the film's equilibria with its two neighbouring solids. In rev-vdW-DF2's tests of this slab with Cl, CO and an adatom, a finer k-mesh than the energies' moved an energy of adsorption by up to 0.03 eV (1.9%), a wider cell (where the site was the same) by 0.007 eV (0.5%), and more held layers by 0.07 eV (4.5%), where the percentages are of those energies' mean size.", "method": "Plane-wave PAW DFT. rev-vdW-DF2 made the structures and vibrations, from starts that learned potentials proposed, and r²SCAN+rVV10, optB88-vdW and RPBE are single points on those structures. optB88-vdW is close kin to rev-vdW-DF2, so their agreement shows little, and RPBE has no dispersion, so it binds large fragments too weakly. A star marks what is adsorbed. Each fragment is alone in its cell on a clean face, where a film that grows is crowded and rough. Energies are electronic, with no zero-point energy unless they say so. The slab is Al66Ti18, with its lowest 48 atoms held, in a cell of 1.40 nm² by 22.5 Å, with a dipole correction. Its k-mesh is 2×2 shifted for structures and 3×3 shifted for energies, which are extrapolated from a Gaussian smearing of 0.2 eV. Each energy had a search for lower electronic states. rev-vdW-DF2's also tested for a magnet, and the other methods have spin only where it found one. Free molecules and solids were relaxed in rev-vdW-DF2 too, in cells and meshes of their own, and each method has one cutoff for them and the slab. Atoms count as bonded within 1.22 times the sum of their covalent radii plus 0.1 Å, and hollows of different stacking aren't told apart. Wavenumbers are with the slab held still, so by the reduced mass the stretch of a bond to one of its atoms is too low, by up to about half where that atom is much the lighter.", "search": "The learned potential PET-MAD relaxed 112 starts, which were made by docking it at random sites. It then tried 64 changes to the lowest. Another learned potential relaxed 144 more starts. DFT relaxed 2 of the proposed structures.", "known_errors": ["Against 9 binding energies of H, O and small molecules on Ru, Rh and Ir, derived from measurements, the mean absolute error was 0.33 eV (29% of the mean size) in rev-vdW-DF2, 0.49 (43%) in r²SCAN+rVV10, 0.33 (29%) in optB88-vdW and 0.29 (25%) in RPBE. In rev-vdW-DF2, all of them were too strong. RPBE's error is mostly that of NH₃ and two alkanes, which it binds too weakly or not at all. In rev-vdW-DF2, 7 differences between them of over 0.2 eV (0.61 on average) were 25% off, and 100% had the right sign. So rev-vdW-DF2 missed our pass mark (0.2 eV and 25%, with differences under 50% off and 85% right in sign). Trends between faces are barely tested. No measured case had a halogen, a precursor or a large ligand, or was on Mo or a compound.", "In all 26 whole reactions that were checked against tabulated enthalpies (of metal halides, carbonyls and RuO₄), all four methods put the way from the gaseous precursor to the film too far uphill, by a mean 1.6 to 1.9 eV a molecule (47% to 57% of the mean size). Their spread doesn't show this error, and how it's shared among the steps is unknown.", "A random 75 early fragments were searched again, about three times as hard and from another seed. In rev-vdW-DF2 that found a state over 0.1 eV lower (3% of a mean formation energy) in 6 of them, by at most 0.8 eV. The larger ones among them had had about 50 to 65 starts on PET-MAD, where later ones have 112."], "first_starts_that_became_something_else_on_PET-MAD": {"TiHCl2* + Cl*": 1}, "formation_energy_eV": {"reaction": "Ti(solid) + 3 HCl(g) → TiHCl3* + H2(g)", "rev-vdW-DF2": -5.86, "r²SCAN+rVV10": -6.21, "optB88-vdW": -6.09, "RPBE": -4.75, "range": "1.46 eV, 25% of their mean size (0.35 eV without RPBE)", "signs": "agree"}, "in_rev-vdW-DF2": {"bonded": "Ti to 4 Al and 1 Ti; Cl to 1 Al (×3); H to 1 Al", "bonds_to_the_slab_Å": {"Ti1–Ti(s)": [2.72], "Ti1–Al(s)": [2.82, 2.92, 2.97, 2.98], "Cl2–Al(s)": [2.37], "Cl3–Al(s)": [2.34], "Cl4–Al(s)": [2.44], "H5–Al(s)": [1.73]}, "own_bonds_Å": {"Ti1–Cl2": 2.41, "Ti1–Cl3": 2.46, "Ti1–Cl4": 2.38, "Ti1–H5": 1.86}, "bader_charge_e": -1.71, "bader_charges_e": {"Ti1": 1.21, "Cl2": -0.75, "Cl3": -0.77, "Cl4": -0.73, "H5": -0.67}, "work_function_eV": {"clean": 4.3, "with_it": 4.6}, "d_band_centre_of_the_bonded_atoms_when_clean_eV": 1.23, "largest_move_of_a_slab_atom_Å": 0.1, "poses_and_their_eV_above_it_on_the_structures_mesh": [["Ti to 4 Al and 1 Ti; Cl to 1 Al (×3); H to 1 Al", 0.0], ["Ti to 5 Al; Cl to 1 Al (×3); H to 1 Al", 0.52]], "structure_Å": "Ti1 0.00 0.00 1.46; Cl2 1.46 -1.69 2.38; Cl3 1.55 1.69 2.37; Cl4 -1.74 1.38 2.31; H5 -1.21 -1.39 1.68; Ti(s) 0.06 0.08 -1.25; Al(s) -1.35 -2.05 0.09; Al(s) 1.43 2.23 0.10; Al(s) 1.46 -2.10 0.05; Al(s) -1.36 2.22 0.05"}, "run_times": ["a search for a fragment's poses with the learned potential PET-MAD (89 atoms): 664 s on 16 vCPUs (Intel Xeon).", "relaxations with a learned potential, and not DFT (89 atoms): 19 s on one shared H100.", "rev-vdW-DF2 relaxation of a slab, 3 runs (84 to 89 atoms): 22 to 97 s each on 16 vCPUs (AMD EPYC, Intel Xeon).", "rev-vdW-DF2 single point on a slab, with a search for lower electronic states, 3 runs (84 to 89 atoms): 23 to 285 s each on 16 vCPUs (AMD EPYC).", "r²SCAN+rVV10 single point on a slab, with a search for lower electronic states, 2 runs (84 to 89 atoms): 110 to 132 s each on 16 vCPUs (AMD EPYC, Intel Xeon).", "optB88-vdW single point on a slab, with a search for lower electronic states, 2 runs (84 to 89 atoms): 26 to 43 s each on 16 vCPUs (AMD EPYC).", "RPBE single point on a slab, with a search for lower electronic states, 2 runs (84 to 89 atoms): 24 to 31 s each on 16 vCPUs (AMD EPYC).", "rev-vdW-DF2 force constants of an adsorbate by finite differences in the DFT code (89 atoms): 290 s on 16 vCPUs (AMD EPYC)."]}